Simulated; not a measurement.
{"title": "Co-reactant's ligand exchange, on hydroxylated α-Al₂O₃(0001), with 15.3 bridging OH per nm²: first HfCl₄ binds at O–H and loses Cl as HCl; and in this step H₂O replaces the grafted group's Cl with OH, releasing HCl", "sort": "co-reactant's ligand exchange", "process": "Steps of this sort occur in a co-reactant's half-cycle of atomic layer deposition. These molecules and this surface are one of many combinations that were calculated for comparison, and need not be a working process.", "equation": "O–HfCl₃* + H₂O → O–HfCl₂(OH)* + HCl", "notation": "A star marks what is bound to the surface. The atoms before a grafted atom count the surface's hydrogens that its ligands have taken, and it may be bonded to more.", "surface": "hydroxylated α-Al₂O₃(0001), with 15.3 bridging OH per nm², carrying the product of O–H* + HfCl₄ → O–HfCl₃* + HCl. Its Hf atom is bonded to one O and two OH of the face's own", "molecules": ["HfCl₄, hafnium tetrachloride", "H₂O, water", "HCl, hydrogen chloride"], "series": [{"series": "on several surfaces: first HfCl₄ binds at X–H and loses Cl as HCl; and in this step H₂O replaces the grafted group's Cl with OH, releasing HCl", "what_changes": "the surface", "here": "hydroxylated α-Al₂O₃(0001), with 15.3 bridging OH per nm²"}, {"series": "on hydroxylated α-Al₂O₃(0001), with 15.3 bridging OH per nm²: first MCl₄ binds at O–H and loses Cl as HCl; and in this step H₂O replaces the grafted group's Cl with OH, releasing HCl", "what_changes": "the central atom M", "here": "Hf"}, {"series": "on hydroxylated α-Al₂O₃(0001), with 15.3 bridging OH per nm²: first HfL₄ binds at O–H and loses L as HL; and in this step H₂O replaces the grafted group's L with OH, releasing HL", "what_changes": "the ligand L", "here": "Cl"}], "method": {"slab": "The slab was cut from the bulk crystal, with 4 Al–O₃–Al layers, of which the lowest is held. Each outer Al was replaced by three H. Its back is bare and relaxed. The cell has r²SCAN+rVV10's own lattice constants. For this record DFT relaxed all but the 35 held atoms of the slab's 157 (Al₄₉HfH₂₀O₈₄Cl₃), in a periodic cell of 12.58 by 12.58 Å at 120° (1.37 nm²) that is 25 Å high.", "dft": "Plane-wave PAW DFT in our DFT code, with a cutoff of 540 eV (around which the plane waves fade out), the Γ point alone, Gaussian smearing of 0.01 eV and a dipole correction. Each gas is one molecule in a box, at the same cutoff. Structures were converged on r²SCAN+rVV10's own forces, to 0.03 eV/Å unless a doubt says otherwise, by our optimiser, in which a learned potential only chooses the next point. Each energy is then a single point with a search for lower electronic states, magnetic ones included. The values in HSE06-D3(BJ), rev-vdW-DF2, RPBE and ωB97M-V are such single points on r²SCAN+rVV10's structures, and not those methods' own minima or saddles. RPBE has no dispersion term, so can put a state that dispersion binds, as it does a large adsorbed molecule, far too high.", "search": "Paths were searched with the potential PET-MAD (PET-MAD-S 1.6, learned from r²SCAN without spin), with D3(BJ) added. From 12 choices of reacting atoms it relaxed 224 poses with the bonds half made, tried to climb from 32 of them to saddles, and drove the bonds from 20 other starts, and found 20 paths, repeats included. The choices were of these sorts: at the grafted Hf, with the molecule's hydrogen going straight to the Cl; at the grafted Hf, with the molecule's proton passed on by an OH bonded to two Al; at the grafted Hf, with the molecule's proton passed on by an OH bonded to two Al and one Hf. A second learned potential made 178 further searches for saddles and relaxed 200 poses of the adsorbed gas. 5 of the lowest paths were then tried in DFT. The record gives one that runs downhill from the gas if there is one, and otherwise the lowest, preferring those without side reactions. Each saddle has a negative curvature in DFT, and was followed down on both sides. A lower path, or another reaction altogether, may exist. Any barrier between the gas and the path's start wasn't searched for in DFT.", "zero_point_terms": "They are harmonic, from the vibrations of 12 atoms at and around the reacting bonds, with all the others held. Each is for r²SCAN+rVV10's own states, and needn't suit a method whose value is between others.", "warnings": "The optimiser's points go through the program's interface for dynamics, which can warn of a trajectory's energy whenever the search jumps to an unrelated structure. A real change of electronic state at a given structure shows against its single point, and is then listed as a doubt."}, "known_errors": ["This sort of step missed our check against measurements. Against 4 measured apparent activation energies, of silanes with silica's OH and of water with Al–CH₃, with zero-point terms added, r²SCAN+rVV10 was off by 0.27 eV on average (31% of their mean size), and too low in 2. On the same structures the error was 0.26 eV (30%) in HSE06-D3(BJ), 0.28 eV (33%) in rev-vdW-DF2, 0.48 eV (56%) in RPBE. Of 5 differences over 0.3 eV between those cases, r²SCAN+rVV10 had the right sign in 3, and was off by 0.45 eV (55%) on average. One reference was measured in supercritical CO₂, and one is our slope through two measured rates. No barrier of a metal precursor, or on a nitride, was checked. As a rough test of energies, one molecule's ligand exchanges in r²SCAN+rVV10 released this share of a whole cycle's measured heat, which includes the film's condensation: 72% for Al₂O₃.", "In 97 random steps of this kind, searched with one potential, a second search with twice the tries found a path more than 0.1 eV lower, or one with no barrier, in 16, where barriers averaged 0.9 eV. Three slower ones hadn't ended, and neither search can find a mechanism that wasn't among its routes.", "On our structures, mostly of non-metals, VASP's single points repeated 133 of r²SCAN+rVV10's barriers to 0.008 eV on average (1% of their mean size), and 159 reaction energies to 0.012 eV (1%). A finer k-mesh moved such values by under 0.01 eV on average (under 1%), and by 0.17 eV at most.", "Energies are electronic ones, extrapolated to no smearing, with no zero-point, thermal or entropy terms and no spin–orbit coupling. They hold for this slab and coverage, and the slab's size wasn't varied for this case."], "reacting_bonds": {"site_and_mechanism": "at the grafted Hf, with the molecule's hydrogen going straight to the Cl", "bonds_to_form": ["H159–Cl156", "Hf154–O158"], "bonds_to_break": ["O158–H159"], "bonds_free_to_break_or_stay": ["Hf154–Cl156"]}, "outcome": "Two saddles were found on the path. The path's largest rise is from the adsorbed complex to the products apart.", "values": [{"quantity": "barrier", "definition": "The energy of saddle 2 less that of the adsorbed complex. It's the path's largest rise from a minimum to a later saddle. The path itself starts 0.26 eV above the latter, and no barrier between those two was calculated. In RPBE and ωB97M-V, another of the path's saddles or minima gives a larger value, which is the one given.", "eV": {"r²SCAN+rVV10": 0.74, "HSE06-D3(BJ)": 0.78, "rev-vdW-DF2": 0.7, "RPBE": 0.69, "ωB97M-V": 0.72}, "agreement": "The slab's 4 methods with dispersion span 0.08 eV, or 11% of r²SCAN+rVV10's value.", "zero_point_term_to_add_eV": {"r²SCAN+rVV10": -0.14}}, {"quantity": "saddle's energy from the gas", "definition": "The energy of saddle 2 less that of the reactants apart. It's negative where the saddle lies below the gas's level. In RPBE and ωB97M-V, another of the path's saddles or minima gives a larger value, which is the one given.", "eV": {"r²SCAN+rVV10": -0.03, "HSE06-D3(BJ)": 0.05, "rev-vdW-DF2": -0.03, "RPBE": 0.36, "ωB97M-V": -0.01}, "agreement": "The slab's 4 methods with dispersion lie on both sides of zero, and span 0.08 eV.", "zero_point_term_to_add_eV": {"r²SCAN+rVV10": -0.05}}, {"quantity": "reverse barrier", "definition": "The energy of saddle 2 less that of the path's end. It's the largest such rise on the way back from the path's end. In RPBE and ωB97M-V, another of the path's saddles or minima gives a larger value, which is the one given.", "eV": {"r²SCAN+rVV10": 0.14, "HSE06-D3(BJ)": 0.14, "rev-vdW-DF2": 0.15, "RPBE": 0.22, "ωB97M-V": 0.08}, "agreement": "The slab's 4 methods with dispersion span 0.07 eV, or 50% of r²SCAN+rVV10's value.", "zero_point_term_to_add_eV": {"r²SCAN+rVV10": -0.01}}, {"quantity": "largest rise", "definition": "Each method's own largest rise from one state to a later one, between the reactants and the products, among the states that it calculated. In r²SCAN+rVV10 it's from the adsorbed complex to the products apart.", "eV": {"r²SCAN+rVV10": 1.17, "HSE06-D3(BJ)": 1.21, "rev-vdW-DF2": 1.08, "RPBE": 0.69, "ωB97M-V": 1.11}, "agreement": "The slab's 4 methods with dispersion span 0.13 eV, or 11% of r²SCAN+rVV10's value.", "zero_point_term_to_add_eV": {"r²SCAN+rVV10": -0.17}}, {"quantity": "adsorption energy", "definition": "The energy of the adsorbed complex less that of the reactants apart. It's negative where the gas binds, before it reacts. Only places near the reacting sites were searched.", "eV": {"r²SCAN+rVV10": -0.78, "HSE06-D3(BJ)": -0.74, "rev-vdW-DF2": -0.73, "RPBE": -0.33, "ωB97M-V": -0.73}, "agreement": "The slab's 4 methods with dispersion agree on the sign, and span 0.05 eV, or 6% of r²SCAN+rVV10's value. RPBE, without dispersion, has the same sign as r²SCAN+rVV10.", "zero_point_term_to_add_eV": {"r²SCAN+rVV10": 0.09}}, {"quantity": "reaction energy", "definition": "The energy of the products apart less that of the reactants apart. It's negative where the step releases energy. The surface after was relaxed from this path's end, and may not be in its lowest form.", "eV": {"r²SCAN+rVV10": 0.39, "HSE06-D3(BJ)": 0.48, "rev-vdW-DF2": 0.35, "RPBE": 0.31, "ωB97M-V": 0.38}, "agreement": "The slab's 4 methods with dispersion agree on the sign, and span 0.13 eV, or 33% of r²SCAN+rVV10's value. RPBE, without dispersion, has the same sign as r²SCAN+rVV10.", "zero_point_term_to_add_eV": {"r²SCAN+rVV10": -0.08}}, {"quantity": "reaction energy before anything leaves", "definition": "The energy of the path's end less that of the reactants apart.", "eV": {"r²SCAN+rVV10": -0.17, "HSE06-D3(BJ)": -0.09, "rev-vdW-DF2": -0.17, "RPBE": 0.14, "ωB97M-V": -0.09}, "agreement": "The slab's 4 methods with dispersion agree on the sign, and span 0.08 eV, or 47% of r²SCAN+rVV10's value. RPBE, without dispersion, has the opposite sign to r²SCAN+rVV10.", "zero_point_term_to_add_eV": {"r²SCAN+rVV10": -0.04}}, {"quantity": "desorption energy of what leaves", "definition": "The energy of the products apart less that of the path's end. It includes the surface's relaxation afterwards, and no barrier to it was searched for.", "eV": {"r²SCAN+rVV10": 0.56, "HSE06-D3(BJ)": 0.56, "rev-vdW-DF2": 0.53, "RPBE": 0.17, "ωB97M-V": 0.47}, "agreement": "The slab's 4 methods with dispersion agree on the sign, and span 0.09 eV, or 16% of r²SCAN+rVV10's value. RPBE, without dispersion, has the same sign as r²SCAN+rVV10.", "zero_point_term_to_add_eV": {"r²SCAN+rVV10": -0.04}}], "rate_constants": {"about": "log₁₀ of rates in s⁻¹ over one saddle at one site, by harmonic transition-state theory. Each takes its method's energies, and r²SCAN+rVV10's quantum vibrations of the atoms that the zero-point terms cover, with those under 50 cm⁻¹ raised to that. The spread is that of the methods with dispersion. It isn't the whole error, since tunnelling, other paths, anharmonic motion and the other atoms' entropy are left out. None is given where a barrier is too low for the theory, or from a molecule that the method binds by under 3kT. They haven't been checked against measurements, and aren't rates of growth or etching.", "tables": [{"of": "From the gas over saddle 2. It's for a free site and an ideal gas at 1 Torr, and holds while adsorbed molecules mostly desorb again. None is given where they would mostly fill the site. In RPBE another saddle or minimum gives a larger rise, so there the step is probably slower. The products lie above this saddle, so the whole step can be far slower.", "rates": [{"celsius": 100, "log10_per_second": {"r²SCAN+rVV10": 4.1, "HSE06-D3(BJ)": 3.0, "rev-vdW-DF2": 4.0, "RPBE": 0.0, "ωB97M-V": 4.0}, "spread_in_decades": 1.1}, {"celsius": 200, "log10_per_second": {"r²SCAN+rVV10": 3.9, "HSE06-D3(BJ)": 3.1, "rev-vdW-DF2": 3.9, "RPBE": 0.7, "ωB97M-V": 3.8}, "spread_in_decades": 0.8}, {"celsius": 300, "log10_per_second": {"r²SCAN+rVV10": 3.8, "HSE06-D3(BJ)": 3.1, "rev-vdW-DF2": 3.8, "RPBE": 1.1, "ωB97M-V": 3.7}, "spread_in_decades": 0.7}, {"celsius": 400, "log10_per_second": {"r²SCAN+rVV10": 3.8, "HSE06-D3(BJ)": 3.2, "rev-vdW-DF2": 3.8, "RPBE": 1.5, "ωB97M-V": 3.7}, "spread_in_decades": 0.6}]}, {"of": "From the adsorbed complex over saddle 2. The molecule can desorb instead, so this doesn't rank gases by how readily they react. In RPBE another saddle or minimum gives a larger rise, so there the step is probably slower. The products lie above this saddle, so the whole step can be far slower.", "rates": [{"celsius": 100, "log10_per_second": {"r²SCAN+rVV10": 4.8, "HSE06-D3(BJ)": 4.3, "rev-vdW-DF2": 5.5, "RPBE": 6.8, "ωB97M-V": 5.3}, "spread_in_decades": 1.2}, {"celsius": 200, "log10_per_second": {"r²SCAN+rVV10": 6.7, "HSE06-D3(BJ)": 6.2, "rev-vdW-DF2": 7.1, "RPBE": 8.2, "ωB97M-V": 7.0}, "spread_in_decades": 0.9}, {"celsius": 300, "log10_per_second": {"r²SCAN+rVV10": 7.9, "HSE06-D3(BJ)": 7.5, "rev-vdW-DF2": 8.3, "RPBE": 9.1, "ωB97M-V": 8.2}, "spread_in_decades": 0.8}, {"celsius": 400, "log10_per_second": {"r²SCAN+rVV10": 8.7, "HSE06-D3(BJ)": 8.4, "rev-vdW-DF2": 9.0, "RPBE": 9.8, "ωB97M-V": 9.0}, "spread_in_decades": 0.6}]}, {"of": "Backwards from the path's end over saddle 2. The molecule can desorb instead, so this doesn't rank gases by how readily they react. In RPBE another saddle or minimum gives a larger rise, so there the step is probably slower.", "rates": [{"celsius": 100, "log10_per_second": {"r²SCAN+rVV10": 11.0, "HSE06-D3(BJ)": 11.0, "rev-vdW-DF2": 10.9, "RPBE": 11.1, "ωB97M-V": 11.9}, "spread_in_decades": 1.0}, {"celsius": 200, "log10_per_second": {"r²SCAN+rVV10": 11.4, "HSE06-D3(BJ)": 11.4, "rev-vdW-DF2": 11.3, "RPBE": 11.5, "ωB97M-V": null}}, {"celsius": 300, "log10_per_second": {"r²SCAN+rVV10": 11.7, "HSE06-D3(BJ)": 11.7, "rev-vdW-DF2": 11.6, "RPBE": null, "ωB97M-V": null}}, {"celsius": 400, "log10_per_second": {"r²SCAN+rVV10": 11.9, "HSE06-D3(BJ)": 11.9, "rev-vdW-DF2": 11.8, "RPBE": null, "ωB97M-V": null}}]}]}, "notes": ["Where two minima follow each other on the path, the saddle between them wasn't located. They can differ in conformation or in bonding.", "A separate search over sites and conformers found no product of this equation alone that lies more than 0.05 eV below this path's."], "states": {"about": "All of these are r²SCAN+rVV10's, unless a key names another method. An atom's number is its place in the cell, and a bonded neighbour is any atom within about 1.3 times the sum of the covalent radii, which at a saddle can be a mere contact. Energies count from the surface before the step, with any arriving gas far away. An imaginary wavenumber is from DFT's curvature along a direction that the optimiser's model gave, so its size is a lower limit. Stiff vibrations are the harmonic ones above 1300 cm⁻¹, of the atoms around the reacting bonds alone. A slab's gap and edges are those of the whole thin slab at its k-points, surface states and underside included, so they aren't the material's own. Where a molecule has no bound empty level, its LUMO is a state of its box. The dipole is the whole cell's, and is positive where its positive end is on top.", "in_order": [{"state": "the surface before the step", "is": "a minimum", "lengths_Å": {"Hf154–Cl156": 2.4}, "stiff_vibrations_per_cm": [3405, 3433], "bonded_neighbours_Å": {"Hf154": "O121 1.98, O128 2.20, O114 2.25, Cl156 2.40, Cl157 2.41, Cl155 2.44", "Cl156": "Hf154 2.40"}, "bader_charges_e": {"Hf154": 2.6, "Cl156": -0.68}, "gap_eV": {"r²SCAN+rVV10": 4.91, "HSE06-D3(BJ)": 6.09}, "band_edges_from_the_vacuum_eV": {"r²SCAN+rVV10": {"highest_filled": -7.1, "lowest_empty": -2.19}, "HSE06-D3(BJ)": {"highest_filled": -7.88, "lowest_empty": -1.78}}, "dipole_e_Å": -0.32}, {"state": "the arriving gas", "is": "a molecule of H₂O", "lengths_Å": {"O158–H159": 0.96}, "stiff_vibrations_per_cm": [1642, 3811, 3913], "bonded_neighbours_Å": {"O158": "H159 0.96, H160 0.96", "H159": "O158 0.96"}, "bader_charges_e": {"O158": -1.13, "H159": 0.57}, "homo_lumo_gap_eV": {"r²SCAN+rVV10": 7.22, "HSE06-D3(BJ)": 7.97}}, {"state": "the adsorbed complex", "is": "a minimum off the path, the lowest that was found with the gas whole, which may lie at another site", "energy_eV": -0.78, "lengths_Å": {"O158–H159": 0.98, "H159–O129": 1.79, "O158–H141": 1.85}, "stiff_vibrations_per_cm": [1614, 3390, 3398, 3445, 3837], "bonded_neighbours_Å": {"O129": "H151 0.97, Al110 1.81, Al101 1.94", "H141": "O122 0.97", "O158": "H160 0.96, H159 0.98", "H159": "O158 0.98"}, "bader_charges_e": {"O129": -1.5, "H141": 0.62, "O158": -1.22, "H159": 0.62, "sum over the atoms from the gas": -0.01}, "gap_eV": {"r²SCAN+rVV10": 4.85, "HSE06-D3(BJ)": 6.04}, "dipole_e_Å": -0.3}, {"state": "the path's start", "is": "a minimum", "energy_eV": -0.52, "lengths_Å": {"H159–Cl156": 2.35, "Hf154–O158": 2.38, "O158–H159": 0.97, "Hf154–Cl156": 2.5}}, {"state": "saddle 1", "is": "a saddle", "energy_eV": -0.1, "lengths_Å": {"H159–Cl156": 1.81, "Hf154–O158": 2.17, "O158–H159": 1.04, "Hf154–Cl156": 3.49}, "angles_deg": {"O158–H159–Cl156": 155, "Hf154–Cl156–H159": 47, "H159–O158–Hf154": 104, "Cl156–Hf154–O158": 53}, "imaginary_wavenumber_per_cm": 70, "stiff_vibrations_per_cm": [1503, 2458, 3374, 3382, 3807], "bonded_neighbours_Å": {"Hf154": "O121 1.97, O128 2.17, O158 2.17, O114 2.17, Cl155 2.43, Cl157 2.46", "Cl156": "none", "O158": "H160 0.96, H159 1.04, Hf154 2.17", "H159": "O158 1.04"}, "bader_charges_e": {"Hf154": 2.67, "Cl156": -0.74, "O158": -1.26, "H159": 0.62}, "gap_eV": {"r²SCAN+rVV10": 4.65, "HSE06-D3(BJ)": 5.67}, "dipole_e_Å": -0.14}, {"state": "intermediate 1", "is": "a minimum", "energy_eV": -0.19, "lengths_Å": {"H159–Cl156": 1.68, "Hf154–O158": 2.12, "O158–H159": 1.1, "Hf154–Cl156": 4.28}}, {"state": "intermediate 2", "is": "a minimum", "energy_eV": -0.18, "lengths_Å": {"H159–Cl156": 1.68, "Hf154–O158": 2.13, "O158–H159": 1.11, "Hf154–Cl156": 4.22}}, {"state": "saddle 2", "is": "a saddle", "energy_eV": -0.03, "lengths_Å": {"H159–Cl156": 1.3, "Hf154–O158": 1.98, "O158–H159": 2.24, "Hf154–Cl156": 4.4}, "angles_deg": {"O158–H159–Cl156": 142, "Hf154–Cl156–H159": 15, "H159–O158–Hf154": 97, "Cl156–Hf154–O158": 46}, "imaginary_wavenumber_per_cm": 286, "stiff_vibrations_per_cm": [2725, 3388, 3443, 3873], "bonded_neighbours_Å": {"Hf154": "O121 1.98, O158 1.98, O128 2.19, O114 2.28, Cl157 2.42, Cl155 2.46", "Cl156": "H159 1.30", "O158": "H160 0.96, Hf154 1.98", "H159": "Cl156 1.30"}, "bader_charges_e": {"Hf154": 2.66, "Cl156": -0.36, "O158": -1.27, "H159": 0.35}, "gap_eV": {"r²SCAN+rVV10": 5.1, "HSE06-D3(BJ)": 6.18}, "dipole_e_Å": -0.02}, {"state": "the path's end", "is": "a minimum", "energy_eV": -0.17, "lengths_Å": {"H159–Cl156": 1.33, "Hf154–O158": 1.96, "O158–H159": 3.13, "Hf154–Cl156": 4.42}, "stiff_vibrations_per_cm": [2243, 3389, 3452, 3883], "bonded_neighbours_Å": {"Hf154": "O158 1.96, O121 1.96, O128 2.19, O114 2.29, Cl157 2.42, Cl155 2.52", "Cl156": "H159 1.33", "O158": "H160 0.96, Hf154 1.96", "H159": "Cl156 1.33"}, "bader_charges_e": {"Hf154": 2.65, "Cl156": -0.43, "O158": -1.26, "H159": 0.38}, "gap_eV": {"r²SCAN+rVV10": 5.14, "HSE06-D3(BJ)": 6.22}, "dipole_e_Å": -0.06}, {"state": "the surface after the step", "is": "a minimum", "lengths_Å": {"Hf154–O158": 1.97}, "stiff_vibrations_per_cm": [3411, 3464, 3876], "bonded_neighbours_Å": {"Hf154": "O158 1.97, O121 1.98, O128 2.20, O114 2.30, Cl157 2.43, Cl155 2.46", "O158": "H160 0.96, Hf154 1.97"}, "bader_charges_e": {"Hf154": 2.65, "O158": -1.26}, "gap_eV": {"r²SCAN+rVV10": 5.31, "HSE06-D3(BJ)": 6.18}, "band_edges_from_the_vacuum_eV": {"r²SCAN+rVV10": {"highest_filled": -6.65, "lowest_empty": -1.34}, "HSE06-D3(BJ)": {"highest_filled": -7.42, "lowest_empty": -1.25}}, "dipole_e_Å": 0.02}, {"state": "the leaving gas", "is": "a molecule of HCl", "lengths_Å": {"H159–Cl156": 1.28}, "stiff_vibrations_per_cm": [2968], "bonded_neighbours_Å": {"Cl156": "H159 1.28", "H159": "Cl156 1.28"}, "bader_charges_e": {"Cl156": -0.29, "H159": 0.29}, "homo_lumo_gap_eV": {"r²SCAN+rVV10": 7.77, "HSE06-D3(BJ)": 8.29}}]}, "structures": {"about": "Positions in Å of the reacting groups and the atoms that hold them, with the vacuum along +z. The slab is periodic in its plane, so two bonded atoms may be printed a cell apart. The minima and saddles are r²SCAN+rVV10's.", "the path's start": "O114 1.56 6.67 12.65; O121 0.68 4.35 12.62; O128 3.14 4.70 12.65; Hf154 1.61 5.04 14.22; Cl155 3.38 6.39 15.31; Cl156 2.66 3.10 15.41; Cl157 -0.03 6.58 15.34; O158 -0.13 3.74 15.19; H159 0.32 3.03 15.66; H160 -0.55 4.32 15.84", "saddle 1": "O114 1.56 6.72 12.68; O121 0.69 4.36 12.64; O128 3.16 4.72 12.63; Hf154 1.68 5.13 14.16; Cl155 3.52 6.16 15.38; Cl156 3.58 2.46 15.36; Cl157 -0.06 6.39 15.34; O158 1.06 3.63 15.58; H159 1.91 3.05 15.73; H160 0.69 3.92 16.42", "saddle 2": "O114 1.55 6.68 12.66; O121 0.69 4.32 12.60; O128 3.18 4.69 12.64; Hf154 1.66 4.99 14.19; Cl155 3.26 6.41 15.41; Cl156 5.54 3.54 15.69; Cl157 -0.31 5.54 15.49; O158 2.23 3.32 15.08; H159 4.32 3.98 15.58; H160 2.07 3.05 15.99", "the path's end": "O114 1.56 6.67 12.67; O121 0.68 4.31 12.61; O128 3.18 4.70 12.63; Hf154 1.65 4.96 14.18; Cl155 3.38 6.30 15.43; Cl156 5.67 3.88 15.67; Cl157 -0.23 5.77 15.47; O158 2.09 3.27 15.07; H159 4.74 4.85 15.61; H160 2.51 3.09 15.91"}, "run_times": ["search for the lowest product with the learned potential PET-MAD and D3(BJ), 2 runs (159 to 160 atoms): 407 to 582 s each on 16 vCPUs (AMD EPYC, Intel Xeon).", "first guesses at the step's saddles with the learned potential PET-MAD and D3(BJ), 2 runs (159 to 160 atoms): 363 to 830 s each on 16 vCPUs (AMD EPYC, Intel Xeon).", "relaxations with a learned potential, and not DFT, 3 runs (157 to 160 atoms): 36 to 62 s each on one shared H100.", "checks of the proposed structures with the learned potential PET-MAD and D3(BJ), 3 runs (159 to 160 atoms): 33 to 296 s each on 8 vCPUs (AMD EPYC).", "r²SCAN+rVV10 relaxation in our DFT code, with the learned potential PET-MAD choosing the steps, 15 runs (154 to 160 atoms): 35 to 188 s each on 16 vCPUs (AMD EPYC, Intel Xeon).", "r²SCAN+rVV10 single point in our DFT code, with a search for lower electronic states, 21 runs (154 to 160 atoms): 46 to 247 s each on 16 vCPUs (AMD EPYC, Intel Xeon).", "r²SCAN+rVV10 relaxation of a molecule in our DFT code, with the learned potential PET-MAD choosing the steps, 3 runs (2 to 5 atoms): 12 to 25 s each on 8 vCPUs (AMD EPYC).", "r²SCAN+rVV10 single point of a molecule in our DFT code, with a search for lower electronic states, 3 runs (2 to 5 atoms): 15 to 31 s each on 8 vCPUs (AMD EPYC).", "search for the step's paths with the learned potential PET-MAD and D3(BJ) (160 atoms): 11,569 s on 16 vCPUs (AMD EPYC).", "searches for saddles and their ends with a learned potential, and not DFT, 3 runs (160 atoms): 44 to 457 s each on one shared H100.", "turning groups about their bonds, with no energies: 2 s on 4 vCPUs (AMD EPYC).", "r²SCAN+rVV10 search for saddles and their ends in our DFT code, with the learned potential PET-MAD choosing the steps (160 atoms): 5,518 s on 16 vCPUs (AMD EPYC).", "rev-vdW-DF2 single point of a molecule in our DFT code, with a search for lower electronic states, 2 runs (2 to 3 atoms): 11 to 21 s each on 8 vCPUs (AMD EPYC, Intel Xeon).", "RPBE single point of a molecule in our DFT code, with a search for lower electronic states, 2 runs (2 to 3 atoms): 6 to 10 s each on 8 vCPUs (AMD EPYC, Intel Xeon).", "HSE06-D3(BJ) single point of a molecule in our DFT code, with a search for lower electronic states, 2 runs (2 to 3 atoms): 12 to 18 s each on 8 vCPUs (AMD EPYC, Intel Xeon).", "ωB97M-V single point of a molecule in our DFT code, with a search for lower electronic states, 2 runs (2 to 3 atoms): 34 to 49 s each on 8 vCPUs (AMD EPYC, Intel Xeon).", "rev-vdW-DF2 single point in our DFT code, with a search for lower electronic states (157 atoms): 65 s on 16 vCPUs (AMD EPYC).", "RPBE single point in our DFT code, with a search for lower electronic states (157 atoms): 44 s on 16 vCPUs (AMD EPYC).", "HSE06-D3(BJ) single point in our DFT code, with a search for lower electronic states (157 atoms): 12 s on one H200.", "ωB97M-V single point in our DFT code, with a search for lower electronic states (157 atoms): 27 s on one H200.", "rev-vdW-DF2 single points on 5 structures in our DFT code, with a search for lower electronic states (160 atoms): 362 s on 16 vCPUs (AMD EPYC).", "RPBE single points on 5 structures in our DFT code, with a search for lower electronic states (160 atoms): 309 s on 16 vCPUs (Intel Xeon).", "HSE06-D3(BJ) single points on 5 structures in our DFT code, with a search for lower electronic states (160 atoms): 69 s on one H200.", "ωB97M-V single points on 5 structures in our DFT code, with a search for lower electronic states (160 atoms): 116 s on one H200.", "r²SCAN+rVV10 force constants by finite differences in our DFT code, 6 runs (157 to 160 atoms): 398 to 2,100 s each on 16 vCPUs (AMD EPYC, Intel Xeon).", "r²SCAN+rVV10 force constants by finite differences in our DFT code, 2 runs (2 to 3 atoms): 35 to 38 s each on 8 vCPUs (AMD EPYC, Intel Xeon)."]}